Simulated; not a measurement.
{"formula": "Rb2Ag2PaSe4", "space_group": "C2/m", "property": "magnetic ground state among collinear orders", "method": {"name": "r²SCAN+rVV10", "program": "dft", "known_error": "On compounds of Ce, Yb and the actinides in our tests, it told rightly whether a magnet has a net moment or is an antiferromagnet in 29 of 41, and gave moments to 30 of 43 that have no magnetic order. Its competing phases and elements may have used any of our builds. Put on one zero, their energies agreed within 0.13 meV per atom in nine of ten, but about one magnetic run in fifty ended in another state."}, "notes": ["The moments are spins alone, and a site's is that within a sphere whose radius is about 0.4 of its atom's shortest bond.", "The values with spin–orbit coupling rest on a further run, with no atom moved and the spins started along c. All the others leave it out.", "Few compounds of Pa have been made, so a missing competing phase is likelier than usual.", "A partly filled 5f shell has several states in r²SCAN, and a calculation can end in one that is up to 0.1 eV per atom above the lowest, with another gap and another ranking of the magnetic orders.", "The moments on protactinium are the spins alone, without the orbital moment, which opposes the spin and is usually as large or larger. The real moments on protactinium, and their order, may be quite different, or they may vanish.", "The fillings of the 5f orbitals in these states weren't compared, so some of the difference between them may not be a coupling of the spins.", "r²SCAN puts the filled 5f levels of protactinium too high and the empty ones too low, so the real gap may be much wider than r²SCAN's.", "With spin–orbit coupling a gap in r²SCAN+rVV10 is usually too narrow, so it needn't be nearer the real one than the gap without."], "caution": "Some of these results are doubtful; see the notes after them.", "values": {"magnetic_order": "antiferromagnetic", "kind_of_order_is_decided_in_this_method": true, "net_moment_μB_per_formula_unit": 0.0, "site_moments_μB": {"Pa": [0.99, -0.99]}, "with_spin_orbit": {"sizes_of_spin_moments_μB": {"Pa": 0.91}}, "without_it_on_the_same_k_points": {"sizes_of_spin_moments_μB": {"Pa": 0.99}}, "list_of_orders": [{"order": "spins opposed in all of the Pa–Pa pairs at 4.22 Å, half at 8.02 Å and all at 8.17 Å", "energy_meV_per_magnetic_atom": -85}, {"order": "the ground state's order (spins opposed in all of the Pa–Pa pairs at 4.22 Å, half at 8.02 Å and none at 8.17 Å)", "energy_meV_per_magnetic_atom": -85}, {"order": "spins opposed in none of the Pa–Pa pairs at 4.22 Å, none at 8.02 Å and all at 8.17 Å", "energy_meV_per_magnetic_atom": -0.2}, {"order": "spins opposed in none of the Pa–Pa pairs at 4.22 Å, all at 8.02 Å and none at 8.17 Å", "energy_meV_per_magnetic_atom": -0.1}, {"order": "parallel spins", "energy_meV_per_magnetic_atom": 0}]}, "structure": {"cell": {"a": 15.514, "b": 4.277, "c": 8.108, "beta": 109.8}, "sites": [["Rb", "4i", 0.1353, 0, 0.5709], ["Ag", "4i", 0.3167, 0, 0.0145], ["Pa", "2a", 0, 0, 0], ["Se", "4i", 0.1934, 0, 0.1942], ["Se", "4i", 0.488, 0, 0.2355]], "relaxed_in": "r²SCAN+rVV10", "starting_structure": "a calculated one from the Alexandria database"}, "ground_state": {"method": "r²SCAN+rVV10", "program": "dft", "energy_above_hull_meV_per_atom": 0}, "notes_on_the_results": {"notes": ["By their coarse meshes of k-points, the list's energies can be several meV off.", "Spins are opposed in all of the Pa–Pa pairs at 4.28 Å. The spins form alternating (110) layers, 4.1 Å apart.", "This is the lowest state found from seven collinear starts. The list's distances and energies, per Pa, are from rougher runs with fewer k-points, on the structure relaxed from parallel spins. With the two compared states relaxed and with the full k-points, this state lies 96 meV per Pa below parallel spins. The order that is lowest in the list has no final run to set against this one, so the pattern of the opposed spins is in doubt. The list leaves out further states, from +0.2 up. In the list, the state at −0.2 is a metal.", "The ground state's band edges weren't searched for again with spin–orbit coupling, so its gap with that may be too wide."]}}